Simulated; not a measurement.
{"material": "amorphous SiO₂/largely crystalline HfO₂ with an oxide layer of 50% P and 50% Y", "family": "dipole layers between amorphous silica and largely crystalline hafnia", "design": {"dopant": "P", "codopant": "Y", "share": 50}, "added_cations_1e14_per_cm2": {"P": 3.63, "Y": 3.63}, "method": "Learned potentials made this structure. NEP89 quenched the two films, and PET-MAD relaxed them, and then, with every mass set to 25 u, melted the middle of the stack at 5000 K, held it at 3200 K for 4.5 ps, cooled it to 1400 K in 9 ps and then to 100 K, and relaxed it. r²SCAN at 500 eV (PAW, Γ point, dipole correction) then relaxed it for up to 12 steps, towards 0.12 eV/Å. Atoms tagged 0 stayed where the potentials put them, and those tagged 2 moved as one body. A threshold shift is the vacuum step of a blank, which is the same stack with a layer of HfO₂, less this stack's. In trials with P alone, no chain of bonds joined the silica to the hafnia in 3 of 16 cells. The shift of such a cell is that of two separate faces with the oxide between them, and not of a bonded gate stack.", "check_against_measurements": "This method missed its check: for six elements, differences between mean shifts were 0.32 V off, where 0.25 was allowed and predicting no change gives 0.44. That supports a large change's direction, and not its size. The other quantities are unchecked. No measured shift was compared for P. Measured with Y alone, in other stacks: −0.14 V for 0.1 nm of its oxide, and −0.22 V for 0.7 nm (Zheng et al., IEEE Transactions on Electron Devices, 2022).", "limits": "There is no silicon channel, gate metal or fixed charge, and the layer was put at the interface by hand. The potentials have no explicit long-range electrostatics. PET-MAD's energies favour large dipoles more than r²SCAN's do, so it probably exaggerates differences between layers. The slab's free faces can set its gap.", "note": "This is one small glass. Its step scatters by about 0.8 V from glass to glass, so only the mean of many is a prediction. A state's shares are as the DFT code divides it among the atoms, and another division would give other shares.", "caution": "Some of these results are doubtful; see the notes after them.", "zero_of_the_shifts": "The blank only adds HfO₂ to HfO₂, which should shift nothing, yet its vacuum step lies 0.26 ± 0.05 V from that of the stack with no layer, for an unknown cause. So the zero of these shifts is unsure by about that much, and those from the blank were mostly more negative than the measured ones.", "threshold_shift_of_all_cells_V": {"mean": -0.352, "standard_error": 0.103, "cells": 126, "mean_from_the_stack_with_no_layer": -0.091}, "r2SCAN": {"vacuum_step_hafnia_less_silica_eV": -1.154, "slab_gap_eV": 4.048, "highest_filled_state_shares": {"O": 0.95, "Si": 0.03, "Hf": 0.0, "P": 0.0, "Y": 0.01}, "lowest_empty_state_shares": {"O": 0.55, "Si": 0.42, "Hf": 0.02, "P": 0.0, "Y": 0.01}, "threshold_shift_V": -1.232, "largest_force_left_eV_per_angstrom": 0.096, "dopants": {"P": {"effective_coordination_number": 3.96, "oxygen_bond_angstrom": 1.538, "share_of_its_oxygens_on_Si": 0.25, "share_of_its_oxygens_on_Hf": 0.31}, "Y": {"effective_coordination_number": 5.05, "oxygen_bond_angstrom": 2.265, "share_of_its_oxygens_on_Si": 0.33, "share_of_its_oxygens_on_Hf": 0.33}}, "Si_O_Si_bridges": 40, "oxygens_on_one_Si": 15, "O_O_bonds": 0}, "structure_from_the_learned_potentials": {"cell_angstrom": [10.5, 10.5, 30.0], "elements": "O Si Si Si O O O Si O O O Si Si O Si O Si Si Si O Si O O Si O O O Si Si O O O O O Si O O Si O O Si O O O O Si O O Si O O O O Si O Si O O O Si Si O O Si O O O O O O O O Hf O O Hf O O O O Hf O O Hf Hf O Hf O O O Hf O Hf O O O O O Hf O Hf O O O Hf O O Hf O O Hf Hf O O Hf O O O O Hf Hf O O O O Hf O Hf O O Hf O O O Hf O O O Hf O Hf O O Hf O O O P O O P O O O P O Y O Y Y O O O O O P O Y", "tags": "111000111110010001101110010110011100010110000011001010110000011100100001212122111212211222111112212121112212111121222211221111222212112222221121111111111111111111111111", "positions_angstrom": [[10.091, 8.17, 17.415], [5.141, 1.469, 19.295], [6.396, 7.38, 9.223], [1.159, 3.825, 6.072], [6.919, 7.622, 6.088], [6.469, 1.469, 6.309], [10.104, 3.897, 9.881], [9.534, 2.585, 10.707], [0.802, 5.437, 12.405], [7.773, 10.028, 11.079], [3.856, 9.954, 11.407], [8.874, 3.632, 6.397], [10.361, 4.846, 8.572], [8.019, 9.667, 13.773], [3.841, 4.795, 5.876], [1.033, 4.197, 7.658], [7.846, 0.888, 6.986], [7.292, 0.816, 10.097], [4.654, 9.854, 10.031], [4.77, 3.497, 5.476], [9.886, 4.66, 12.706], [10.121, 1.15, 10.231], [5.576, 7.625, 18.47], [8.081, 8.376, 6.971], [1.217, 0.791, 8.308], [8.857, 6.051, 16.291], [1.856, 8.238, 7.489], [7.667, 9.122, 12.378], [0.54, 10.476, 9.539], [8.982, 2.022, 6.691], [10.392, 9.069, 8.941], [4.361, 0.58, 20.357], [5.461, 8.423, 10.042], [8.568, 5.403, 12.13], [2.26, 1.358, 7.206], [3.602, 4.779, 7.475], [3.718, 9.927, 8.699], [0.155, 1.35, 16.013], [2.317, 4.683, 5.283], [7.914, 2.219, 10.662], [4.467, 4.366, 11.606], [7.567, 8.204, 8.531], [1.594, 2.268, 6.057], [10.159, 4.002, 5.446], [4.715, 6.122, 5.554], [6.066, 3.047, 6.36], [5.828, 5.255, 11.953], [5.693, 0.623, 10.059], [0.318, 7.854, 7.965], [0.245, 6.421, 8.738], [1.404, 9.866, 10.748], [8.157, 9.908, 6.43], [3.23, 5.445, 11.993], [4.162, 3.597, 8.417], [4.443, 3.139, 12.583], [7.175, 6.064, 11.665], [7.372, 3.883, 5.835], [3.384, 2.216, 8.018], [7.768, 0.681, 8.572], [3.17, 9.232, 7.323], [5.41, 7.195, 6.564], [4.238, 4.031, 9.997], [7.187, 6.283, 10.083], [2.369, 10.466, 11.92], [5.585, 6.609, 8.079], [2.811, 0.039, 6.429], [2.194, 1.544, 12.027], [9.612, 7.793, 6.844], [8.996, 4.578, 7.72], [4.389, 8.449, 6.632], [5.712, 3.369, 7.932], [7.195, 7.611, 12.29], [4.081, 0.044, 24.288], [1.35, 8.788, 21.133], [5.554, 0.046, 22.903], [10.153, 9.993, 18.327], [2.789, 8.802, 24.66], [8.074, 7.044, 22.709], [7.038, 1.858, 21.17], [1.679, 1.863, 20.95], [0.32, 2.663, 19.376], [8.077, 3.545, 22.71], [0.586, 10.259, 16.033], [4.082, 3.545, 24.291], [6.666, 5.298, 23.195], [6.756, 8.596, 21.02], [8.5, 7.14, 20.532], [5.549, 7.046, 22.901], [10.482, 1.795, 24.711], [10.482, 8.796, 24.714], [7.806, 1.83, 16.855], [8.426, 10.359, 17.244], [7.572, 3.656, 20.457], [5.041, 3.029, 19.814], [6.597, 0.806, 18.938], [2.828, 0.046, 22.702], [5.229, 8.794, 24.716], [1.539, 10.371, 18.853], [9.333, 3.545, 24.291], [4.002, 5.691, 20.35], [1.415, 5.3, 23.189], [2.299, 3.352, 18.882], [9.484, 3.706, 20.353], [0.771, 5.968, 16.009], [1.419, 1.797, 23.188], [0.298, 7.048, 22.898], [3.654, 8.413, 20.34], [6.669, 1.795, 23.196], [10.384, 6.749, 20.15], [7.489, 3.352, 18.429], [7.317, 4.98, 17.198], [2.524, 10.372, 20.532], [5.553, 3.546, 22.904], [6.878, 5.552, 21.0], [1.418, 8.798, 23.187], [0.302, 0.047, 22.898], [10.48, 5.297, 24.714], [5.227, 5.296, 24.717], [6.575, 7.979, 16.209], [10.382, 6.27, 18.136], [9.331, 7.046, 24.291], [8.079, 0.039, 22.71], [1.664, 5.09, 21.118], [9.189, 1.59, 15.39], [5.505, 5.815, 16.833], [7.804, 0.082, 20.456], [2.826, 3.548, 22.707], [9.336, 0.043, 24.29], [8.04, 5.298, 24.664], [8.042, 1.798, 24.666], [2.037, 6.954, 20.406], [2.786, 5.301, 24.66], [1.854, 6.502, 18.492], [7.498, 3.608, 15.922], [6.667, 8.796, 23.194], [2.822, 7.055, 22.705], [0.301, 3.548, 22.898], [2.79, 1.798, 24.659], [4.078, 7.047, 24.289], [5.23, 1.795, 24.717], [5.202, 7.29, 20.378], [9.475, 0.946, 19.867], [8.04, 8.795, 24.667], [3.213, 3.799, 20.569], [2.306, 6.996, 13.794], [9.777, 4.775, 14.346], [8.926, 8.966, 19.777], [5.37, 7.383, 16.934], [0.127, 4.25, 17.936], [1.3, 2.395, 15.561], [9.973, 6.063, 15.198], [5.999, 1.29, 16.132], [10.311, 1.632, 17.64], [9.825, 7.354, 14.438], [4.492, 1.489, 16.374], [8.263, 6.108, 18.81], [8.544, 8.801, 15.779], [2.194, 9.875, 13.407], [2.044, 4.15, 16.743], [2.358, 8.944, 15.228], [3.687, 0.503, 15.514], [2.36, 4.49, 14.175], [9.867, 3.115, 12.227], [4.004, 2.904, 16.02], [4.247, 1.272, 17.893], [2.214, 5.64, 13.166], [4.041, 7.887, 16.415], [2.953, 2.275, 13.866]]}, "structure_after_r2SCAN": {"cell_angstrom": [10.5, 10.5, 30.0], "elements": "O Si Si Si O O O Si O O O Si Si O Si O Si Si Si O Si O O Si O O O Si Si O O O O O Si O O Si O O Si O O O O Si O O Si O O O O Si O Si O O O Si Si O O Si O O O O O O O O Hf O O Hf O O O O Hf O O Hf Hf O Hf O O O Hf O Hf O O O O O Hf O Hf O O O Hf O O Hf O O Hf Hf O O Hf O O O O Hf Hf O O O O Hf O Hf O O Hf O O O Hf O O O Hf O Hf O O Hf O O O P O O P O O O P O Y O Y Y O O O O O P O Y", "tags": "111000111110010001101110010110011100010110000011001010110000011100100001212122111212211222111112212121112212111121222211221111222212112222221121111111111111111111111111", "positions_angstrom": [[9.857, 8.011, 17.317], [4.895, 1.28, 19.173], [6.396, 7.377, 9.218], [1.159, 3.825, 6.072], [6.919, 7.622, 6.088], [6.469, 1.469, 6.309], [10.104, 3.867, 9.862], [9.527, 2.546, 10.673], [0.717, 5.392, 12.343], [7.747, 10.004, 11.079], [3.861, 9.917, 11.416], [8.874, 3.632, 6.397], [10.361, 4.846, 8.572], [7.833, 9.603, 13.78], [3.841, 4.795, 5.876], [1.033, 4.197, 7.658], [7.846, 0.888, 6.986], [7.28, 0.793, 10.094], [4.65, 9.842, 10.032], [4.77, 3.497, 5.476], [9.825, 4.578, 12.645], [10.112, 1.108, 10.222], [5.285, 7.398, 18.371], [8.081, 8.376, 6.971], [1.217, 0.791, 8.308], [8.659, 5.88, 16.179], [1.856, 8.238, 7.489], [7.589, 9.08, 12.359], [0.544, 10.462, 9.522], [8.982, 2.022, 6.691], [10.392, 9.069, 8.941], [4.107, 0.384, 20.226], [5.464, 8.415, 10.041], [8.508, 5.293, 12.052], [2.26, 1.358, 7.206], [3.602, 4.779, 7.475], [3.718, 9.927, 8.699], [-0.031, 1.233, 15.916], [2.317, 4.683, 5.283], [7.906, 2.2, 10.638], [4.404, 4.346, 11.607], [7.567, 8.204, 8.531], [1.594, 2.268, 6.057], [10.159, 4.002, 5.446], [4.715, 6.122, 5.554], [6.066, 3.047, 6.36], [5.766, 5.237, 11.938], [5.68, 0.614, 10.052], [0.318, 7.854, 7.965], [0.245, 6.421, 8.738], [1.44, 9.807, 10.67], [8.157, 9.908, 6.43], [3.156, 5.418, 11.978], [4.162, 3.597, 8.417], [4.356, 3.124, 12.587], [7.13, 6.005, 11.63], [7.372, 3.883, 5.835], [3.384, 2.216, 8.018], [7.768, 0.681, 8.572], [3.17, 9.232, 7.323], [5.41, 7.195, 6.564], [4.202, 4.022, 9.993], [7.154, 6.243, 10.052], [2.35, 10.396, 11.876], [5.585, 6.609, 8.079], [2.811, 0.039, 6.429], [2.166, 1.474, 11.96], [9.612, 7.793, 6.844], [8.996, 4.578, 7.72], [4.389, 8.449, 6.632], [5.712, 3.369, 7.932], [7.192, 7.549, 12.248], [3.775, -0.168, 24.154], [1.066, 8.588, 21.0], [5.247, -0.167, 22.769], [9.91, 9.832, 18.225], [2.482, 8.59, 24.526], [7.767, 6.832, 22.574], [6.744, 1.642, 21.042], [1.406, 1.668, 20.817], [0.042, 2.51, 19.283], [7.77, 3.332, 22.576], [0.378, 10.14, 15.915], [3.775, 3.333, 24.156], [6.359, 5.086, 23.06], [6.477, 8.395, 20.887], [8.221, 6.953, 20.394], [5.242, 6.834, 22.766], [10.176, 1.582, 24.577], [10.175, 8.584, 24.579], [7.601, 1.712, 16.713], [8.208, 10.217, 17.101], [7.237, 3.447, 20.311], [4.801, 2.843, 19.69], [6.357, 0.64, 18.801], [2.522, -0.166, 22.568], [4.923, 8.582, 24.582], [1.316, 10.146, 18.715], [9.027, 3.332, 24.157], [3.723, 5.474, 20.275], [1.108, 5.087, 23.055], [2.042, 3.162, 18.774], [9.149, 3.519, 20.214], [0.585, 5.85, 15.953], [1.112, 1.585, 23.053], [-0.009, 6.836, 22.764], [3.384, 8.207, 20.238], [6.362, 1.583, 23.062], [10.116, 6.562, 20.038], [7.223, 3.226, 18.262], [7.041, 4.845, 17.028], [2.272, 10.149, 20.397], [5.247, 3.334, 22.77], [6.584, 5.344, 20.857], [1.111, 8.585, 23.052], [-0.004, -0.166, 22.763], [10.173, 5.084, 24.579], [4.92, 5.084, 24.582], [6.372, 7.682, 16.15], [10.122, 6.093, 18.037], [9.025, 6.834, 24.156], [7.773, -0.173, 22.576], [1.365, 4.858, 20.972], [9.013, 1.525, 15.293], [5.159, 5.603, 16.714], [7.534, -0.12, 20.33], [2.52, 3.335, 22.572], [9.03, -0.169, 24.156], [7.733, 5.086, 24.53], [7.736, 1.585, 24.531], [1.763, 6.74, 20.298], [2.48, 5.089, 24.526], [1.617, 6.277, 18.39], [7.244, 3.484, 15.761], [6.36, 8.583, 23.06], [2.515, 6.843, 22.57], [-0.006, 3.336, 22.764], [2.483, 1.586, 24.525], [3.772, 6.835, 24.155], [4.923, 1.583, 24.582], [4.92, 7.064, 20.282], [9.207, 0.762, 19.744], [7.733, 8.583, 24.532], [2.934, 3.579, 20.467], [2.177, 6.938, 13.761], [9.672, 4.638, 14.274], [8.67, 8.782, 19.663], [5.102, 7.17, 16.836], [-0.126, 4.083, 17.835], [1.124, 2.282, 15.491], [9.804, 5.93, 15.123], [5.786, 1.156, 16.023], [10.11, 1.469, 17.547], [9.641, 7.21, 14.355], [4.288, 1.36, 16.277], [7.997, 5.97, 18.662], [8.308, 8.596, 15.716], [2.059, 9.77, 13.316], [1.85, 4.028, 16.701], [2.161, 8.87, 15.152], [3.484, 0.413, 15.381], [2.224, 4.43, 14.12], [9.871, 3.03, 12.196], [3.821, 2.792, 15.973], [4.011, 1.081, 17.774], [2.111, 5.591, 13.124], [3.828, 7.774, 16.301], [2.82, 2.242, 13.811]]}, "notes_on_the_results": {"known_limit": "The melt's height was fixed by an assumed volume for each oxide, mostly near its crystal's, so the added thickness largely repeats that input, and says little about which volumes suit a glass. Also, the blank's own HfO₂ opens about two Si–O–Si bridges a cell, and leaves about four more oxygens on one Si, so a gain in bridges against the blank needn't mean that a layer makes any. "}, "run_times": ["melt and quench of 2 cells with the learned potential PET-MAD, 64 runs (168 atoms): 2,067 to 4,628 s each on 4 vCPUs (AMD EPYC, Intel Xeon).", "r²SCAN relaxation, 128 runs (168 atoms): 126 to 1,154 s each on 16 vCPUs (AMD EPYC, Intel Xeon).", "HSE06 single point, 4 runs (168 atoms): 426 to 1,003 s each on 16 vCPUs (AMD EPYC, Intel Xeon)."]}